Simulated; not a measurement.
{"formula": "RhSe2", "space_group": "Pnnm", "property": "electric field gradients and quadrupole couplings", "method": {"name": "r²SCAN", "program": "dft", "known_error": "In our tests on 74 crystals, 83 quadrupole couplings of various elements lay typically 10% from the measured ones, and within 25% four times in five, though small ones can be far off."}, "notes": ["The gradients are for atoms at rest. Vzz is the tensor's principal value of largest size."], "caution": "Some of these results are doubtful; see the notes after them.", "values": {"sites": {"Rh": {"Vzz_1e21_V_per_m2": 4.58, "asymmetry": 0.62, "Vzz_axis": "towards a neighbouring Se"}, "Se": {"Vzz_1e21_V_per_m2": 19.6, "asymmetry": 0.41}}}, "structure": {"cell": {"a": 5.047, "b": 6.004, "c": 3.818}, "sites": [["Rh", "2a", 0, 0, 0], ["Se", "4g", 0.2131, 0.3746, 0]], "relaxed_in": "r²SCAN", "starting_structure": "a guess, made by putting other elements into another crystal's structure, and relaxing or resizing it with learned potentials"}, "ground_state": {"method": "r²SCAN", "program": "dft", "energy_above_hull_meV_per_atom": 66, "magnetic_order": "none"}, "notes_on_the_results": {"notes": ["By Löwdin's projections, Rh's d orbitals hold 8.22 electrons, and dxy + dx²−y² − (dxz + dyz)/2 − dz² is +0.11, with z along the axis of Vzz. These counts move charge from anions to cations, so they compare only between sites with like neighbours, and to about 0.03 electron. A positive imbalance makes Vzz more positive, but uneven p orbitals, which aren't counted, often outweigh it.", "At Se, a coarser mesh of k-points may change the gradient by up to a quarter, or by 0.04 × 10²¹ V/m² where it is small.", "The remaining notes are on the crystal's structure and ground state.", "The crystal lies 66 meV per atom above another structure of this formula, one from the Materials Project in space group Pnma."]}, "run_times": {"this_property": ["r²SCAN single point with electric field gradients (6 atoms, 3,360 k-points): 25 s on 16 vCPUs (Intel Xeon).", "r²SCAN single point with electric field gradients (6 atoms, 1,664 k-points): 48 s on 4 vCPUs (Intel Xeon).", "r²SCAN single point (6 atoms, 756 k-points): 49 s on 4 vCPUs (Intel Xeon).", "Together these used 13 vCPU-minutes."]}}